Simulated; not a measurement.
{"formula": "CdTe", "space_group": "F-43m", "property": "point defect", "of": {"defect": "Cl on Te's site"}, "method": {"name": "HSE06 supercell at one k-point, with the atoms relaxed from where r²SCAN+rVV10 left them after a search in PBEsol, and corrected for its size, with r²SCAN+rVV10's changes of energy in a larger supercell of 128 atoms", "program": "VASP 6.6.1, with our DFT code for the band gap and the permittivities, and pydefect 0.10.1 for the correction", "known_error": "This sort of defect wasn't checked systematically, but donors' levels deeper than 0.1 eV were 0.3 eV from measured ones on average, and anion vacancies' 0.5 eV; those tests had no larger supercell and no relaxation in the hybrid. This method failed a later check on impurities of many sorts, though it would have passed without the cases in Ge. It missed 11 of 52 measured levels, and we allowed at most a fifth. With each missed one put at a band edge, it was off by 17% of the gap on average, and a guess of mid-gap by 24%. That leaves out 54 more, which it hadn't settled or hadn't been run for. Of the 33 in hosts other than Ge it missed 2, and was off by 9%, against that guess's 24%."}, "notes": ["Charges from +1 to −1 were calculated, in a supercell of 54 atoms whose images lie 13.8 Å apart. There, at one mean-value k-point, away from Γ, VASP relaxed nine defect structures with PBEsol, and then, with r²SCAN+rVV10, the best at each charge that the defect held. A relaxation stops, often at its first step in the second functional, once it is predicted to gain under 4 meV more in the first or 8 meV in the second, and that gain is counted. One that runs out of steps may have up to 50 meV left. The size correction (after Kumagai and Oba) uses a static permittivity of 10.5.", "A DX centre isn't ruled out, since the search has missed that deep state of charge −1 in other such donors. Only the nearest neighbours are listed, so longer bonds may be left out.", "A shallow level's depth isn't the hybrid's own, since the model takes its mass and permittivity from the study in r²SCAN.", "The remaining notes are on the crystal's structure and ground state.", "Without spin–orbit coupling, a narrow gap in r²SCAN+rVV10 of a compound of Sb, Te, Hg or Tl can be too wide as well as too narrow.", "With spin–orbit coupling a gap in r²SCAN+rVV10 is usually too narrow, so it needn't be nearer the real one than the gap without."], "structure": {"cell": {"a": 6.52}, "sites": [["Cd", "4a", 0, 0, 0], ["Te", "4c", 0.25, 0.25, 0.25]], "relaxed_in": "r²SCAN+rVV10", "starting_structure": "a measured one from the Crystallography Open Database"}, "values": {"host_band_gap_eV": 1.57, "stable_charges": [1, 0], "further_charges_may_be_stable": true, "transition_levels": [{"charges": "+1/0", "above_valence_band_eV": 1.56, "below_conduction_band_eV": 0.01, "kind": "shallow donor"}]}, "measured": ["Measured on CdTe (F-43m): defect level below the conduction band 27 meV (for Cl, donor, Cl on Te site, halogen-compensated semi-insulating, transient EBC drift mobility).", "Measured on CdTe (F-43m): defect level below the conduction band 0.014 eV (for Cl, donor, Te site).", "Measured on CdTe (F-43m): defect level below the conduction band 0.014 eV (for Cl, donor on Te site).", "Measured on CdTe (F-43m): defect level below the conduction band 27 meV (for Cl, donor, halogen on Te site, electron trap depth, transient EBC).", "Measured on CdTe (zinc blende, F-43m): defect level below the conduction band 0.014 eV (for Cl, donor, Cl on Te site, charge state +)."], "ground_state": {"method": "r²SCAN+rVV10", "program": "our DFT code", "energy_above_hull_meV_per_atom": 0, "magnetic_order": "none"}, "notes_on_the_results": {"notes": ["VASP then relaxed the perfect cell and three of the defect's structures in HSE06, on the same lattice but without dispersion forces. The perfect cell's atoms hardly moved. The valence-band top is the perfect cell's highest level, moved by r²SCAN's step from its k-point to the true top, and the gap of 1.6 eV is HSE06's by our DFT code. These values leave out spin–orbit coupling, which narrows the ground state's gap by 0.26 eV.", "With r²SCAN+rVV10, VASP also relaxed the states that are stable or nearly so in a larger supercell, of 128 atoms whose images lie 18.4 Å apart, and corrected them likewise. That changed their energies by −0.01 eV at +1. HSE06 wasn't run in that cell, and its energies at those charges are given the same changes.", "As the Fermi level rises through the gap, the defect's charge goes from +1 to 0. (+1/0) is shallow: no deeper state of its electron was found, and a hydrogen-like model with a calculated band mass of 0.11 free-electron masses binds it by roughly 0.013 eV. No negative state was found to be stable in the gap.", "Counting from the valence-band top, the study from r²SCAN+rVV10's energies, in the same gap, has (+1/0) shallow, about 0.013 eV from the conduction-band bottom by a hydrogen-like model.", "At a charge of +1, it has 4 Cd at 2.83 to 3.02 Å, where Te had 4 Cd at 2.82 Å.", "The defect's own relaxation in HSE06 gained 0.00 eV at +1, 0.00 eV at 0 and 0.00 eV at −1."]}, "run_times": {"this_property": ["Our DFT code, r²SCAN single point, 2 runs (2 atoms): 2 s (5×5×5 k-mesh) and 3 s (8×8×8 k-mesh) on 4 vCPUs (Intel Xeon 6975P-C).", "Our DFT code, r²SCAN single point with band energies, 3 runs (2 atoms): from 3 s (7×7×7 k-mesh, bands at 4 k-points) to 5 s (5×5×5 k-mesh, bands at 2 k-points) on 4 vCPUs, summing to 12 s.", "Our DFT code, HSE06 single point (2 atoms, 6×6×6 k-mesh): 4 s on 16 vCPUs (AMD EPYC).", "Our DFT code, r²SCAN DFPT Γ-point phonons, permittivity and Born charges with their ground state (2 atoms, 7×7×7 k-mesh, 10×10×10 k-mesh for the density and further k-points of its own for the field's response): 36 s on 4 vCPUs (AMD EPYC).", "pydefect, finite-size charge corrections, 11 runs: 2 s each on 4 vCPUs, summing to 22 s.", "Its runs, timed or not, include those on the perfect crystal, and the semilocal search for the defect's structures."]}}